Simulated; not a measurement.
{"formula": "TaPd5Al2", "space_group": "I4/mmm", "property": "magnetic moments under pressure", "method": {"name": "r²SCAN, from cells of slightly less and more volume with the shape and atoms relaxed, at 0 K", "program": "dft", "known_error": "In our tests of r²SCAN on three strongly magnetic metals, the net moment's fall with pressure was within 12% of the measured one in two of them, but three times too small in YFe₂, and in 29 crystals whose d ln m/d ln V was 1 or more, another meta-GGA found no magnetic order in half, and typically differed by a factor of two in the rest."}, "notes": ["The values leave out spin–orbit coupling."], "caution": "The crystal's structure or ground state is in some doubt; see the notes after the results.", "structure": {"cell": {"a": 4.01, "c": 14.615}, "sites": [["Ta", "2a", 0, 0, 0], ["Pd", "2b", 0, 0, 0.5], ["Pd", "8g", 0, 0.5, 0.1322], ["Al", "4e", 0, 0, 0.2538]], "relaxed_in": "r²SCAN", "starting_structure": "a calculated one from the Open Quantum Materials Database"}, "values": {"log_moment_slope_with_log_volume": null, "hydrostatic_bulk_modulus_GPa": 197}, "ground_state": {"method": "r²SCAN", "program": "dft", "energy_above_hull_meV_per_atom": 70, "magnetic_order": "ferromagnetic", "kind_of_order_is_decided_in_this_method": false}, "notes_on_the_results": {"notes": ["With 2% less and more volume (steps of 0.02 in ln V), and the shape and atoms relaxed, in the same magnetic order, the pressure changes by +4.12 and −3.74 GPa, which is a bulk modulus of 197 GPa. Each 1% of volume changes a by 0.34% and c by 0.32%.", "The moments are too weak for a slope, at 0.027 μB per atom. From the squeezed cell to the stretched one, the integral of the spin density's size is 0.024, 0.027 and 0.028 μB per atom.", "The remaining notes are on the crystal's structure and ground state.", "The magnetic order is undecided, since the lowest states are too close to rank with confidence. DFT often gives a metal weak moments that the real one lacks, so this one's may not be real."]}, "run_times": {"this_property": ["r²SCAN relaxation in a fixed cell, 7 runs (8 atoms, 800 k-points, spin-polarised): from 16 s (2 steps) to 32 s (3 steps) on 16 vCPUs (Intel Xeon), summing to 2.5 min."]}}